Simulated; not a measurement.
{"material": "amorphous Al₆₂.₅Cu₂₅Fe₁₂.₅", "nominal_atomic_percent": {"Al": 62.5, "Cu": 25.0, "Fe": 12.5}, "how_its_cells_were_made": "The learned potential PET-OMat-S 1.0 cooled 6 melts of about 101 atoms (starting temperature 1500 to 1700 K) at 17 to 51 K/ps, with its pressure corrected to DFT's, to 45% of their starting temperature, and then to 300 K in a few ps. VASP, in r²SCAN at one k-point, with collinear spin from a ferromagnetic start, then relaxed each glass's atoms and volume at 0 K. So fast a quench leaves more disorder than a real glass has, and the composition may really crystallise or unmix.", "cell": "Number 1 of 6. One cell's values scatter about the glass's.", "atoms_in_the_cell": {"Al": 63, "Cu": 25, "Fe": 13}, "structure": {"method": "A learned potential's quench, relaxed in r²SCAN by VASP.", "cubic_cell_side_angstrom": 11.255, "positions_angstrom": {"Al": [[10.2, 5.56, 6.58], [9.8, 6.67, 2.49], [0.09, 8.91, 2.32], [6.88, 8.99, 8.04], [9.23, 8.07, 7.37], [1.54, 3.25, 5.22], [1.0, 10.66, 11.16], [6.8, 10.03, 1.53], [2.42, 0.87, 4.12], [6.5, 7.36, 10.26], [2.56, 3.72, 2.58], [3.4, 4.26, 7.09], [2.42, 10.38, 6.27], [11.15, 8.98, 9.2], [2.55, 0.35, 8.94], [10.05, 3.18, 4.56], [3.94, 1.62, 6.88], [7.66, 2.01, 7.82], [2.68, 5.3, 10.76], [6.04, 4.79, 5.32], [11.2, 0.4, 3.44], [0.89, 4.77, 8.35], [8.92, 10.34, 3.43], [3.45, 8.91, 3.61], [8.82, 10.76, 8.0], [9.15, 4.07, 9.08], [10.14, 0.97, 0.85], [10.11, 6.56, 9.24], [5.34, 7.88, 1.7], [6.8, 0.56, 3.99], [2.36, 8.33, 0.88], [10.34, 2.64, 7.26], [9.32, 9.62, 0.87], [7.44, 5.89, 7.9], [0.73, 7.82, 6.97], [7.16, 7.34, 5.63], [4.46, 2.54, 4.23], [1.43, 6.99, 3.85], [4.51, 11.21, 2.46], [0.93, 6.05, 1.45], [8.84, 5.61, 0.2], [6.44, 11.22, 6.65], [7.57, 10.95, 10.35], [11.19, 3.3, 1.66], [7.09, 5.9, 2.75], [4.84, 5.58, 9.05], [10.66, 10.13, 6.11], [9.97, 7.96, 4.82], [7.51, 1.42, 1.39], [3.3, 0.82, 0.15], [7.25, 3.22, 3.63], [4.91, 2.58, 1.4], [4.81, 9.69, 10.66], [0.07, 0.39, 8.29], [3.35, 2.92, 9.43], [5.18, 5.43, 0.57], [5.2, 0.89, 9.24], [3.39, 5.31, 4.63], [6.96, 2.41, 10.36], [9.0, 0.89, 5.48], [4.98, 8.92, 5.96], [0.2, 2.51, 10.03], [2.59, 8.9, 9.16]], "Cu": [[7.0, 3.96, 1.15], [7.89, 8.11, 3.44], [0.27, 4.87, 3.68], [4.75, 8.06, 8.46], [1.05, 9.29, 4.55], [2.74, 6.53, 8.13], [5.91, 9.5, 3.8], [6.26, 2.34, 5.88], [0.45, 1.1, 5.81], [8.27, 3.92, 6.32], [1.44, 1.39, 1.72], [2.86, 7.71, 5.77], [2.07, 10.41, 2.22], [1.21, 7.03, 10.04], [11.24, 4.88, 10.75], [4.34, 10.43, 7.75], [6.93, 4.82, 10.02], [2.12, 3.12, 0.24], [4.88, 6.42, 6.64], [1.41, 5.64, 6.04], [1.59, 2.38, 7.71], [8.86, 5.59, 4.53], [5.55, 3.28, 8.28], [7.85, 7.71, 0.99], [9.12, 4.24, 2.44]], "Fe": [[8.66, 8.62, 9.84], [9.28, 1.57, 9.52], [4.59, 0.14, 5.03], [10.52, 7.58, 0.23], [4.01, 7.33, 10.74], [5.66, 0.51, 0.3], [10.02, 10.76, 10.18], [5.1, 6.94, 4.06], [8.18, 9.65, 5.78], [9.19, 3.13, 0.14], [9.04, 1.57, 3.08], [3.4, 6.33, 2.21], [5.0, 4.56, 2.88]]}}, "density": {"method": "The volume that VASP's r²SCAN gave after the learned potential's quench.", "known_error": "Against 31 measured amorphous metals it was 3% high on average, and its root-mean-square error in a change was 9%.", "g_per_cm3": 4.68}}